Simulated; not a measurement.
{"formula": "ThAg2P2", "space_group": "P-3m1", "property": "electric field gradients and quadrupole couplings", "method": {"name": "r²SCAN", "program": "dft", "known_error": "In our tests on 74 crystals, 83 quadrupole couplings of various elements lay typically 10% from the measured ones, and within 25% four times in five, though small ones can be far off."}, "notes": ["The gradients are for atoms at rest. Vzz is the tensor's principal value of largest size. A coupling is the size of eQVzz/h, for the isotope's tabulated quadrupole moment Q (Stone, IAEA, INDC(NDS)-0833, 2021).", "Spin–orbit coupling is left out, which can move the gradients at and beside Th. In our tests it moved some heavy elements' by next to nothing, and Bi's in Bi₂Se₃ by over half.", "We haven't compared a gradient at Th with measurement, so the known error doesn't cover it.", "The remaining notes are on the crystal's structure and ground state.", "The gap in r²SCAN is typically 20 to 30% too narrow, by our tests."], "values": {"sites": {"Th": {"Vzz_1e21_V_per_m2": 11.5, "asymmetry": 0.0, "Vzz_axis": "along c", "isotope": "229Th", "quadrupole_coupling_size_MHz": 866, "highest_NQR_line_MHz": 260}, "Ag": {"Vzz_1e21_V_per_m2": 0.86, "asymmetry": 0.0}, "P": {"Vzz_1e21_V_per_m2": 1.36, "asymmetry": 0.0}}}, "structure": {"cell": {"a": 4.244, "c": 6.756}, "sites": [["Th", "1a", 0, 0, 0], ["Ag", "2d", "1/3", "2/3", 0.3703], ["P", "2d", "1/3", "2/3", 0.7664]], "relaxed_in": "r²SCAN", "starting_structure": "a guess, made by putting other elements into another crystal's structure, and relaxing or resizing it with learned potentials"}, "ground_state": {"method": "r²SCAN", "program": "dft", "energy_above_hull_meV_per_atom": 2, "magnetic_order": "none"}, "run_times": {"this_property": ["r²SCAN single point with electric field gradients (5 atoms, 450 k-points): 10 s on 4 vCPUs (Intel Xeon)."]}}